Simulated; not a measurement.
{"property": "energy of a planar fault", "host": "ZnSe", "host_structure": "zinc-blende", "fault": "antiphase boundary on (1 1 0)", "condition": "−3% of normal strain", "series": ["The antiphase boundary on (1 1 0) in zinc-blende ZnSe, by normal strain"], "definition": "The energy is the excess over the perfect crystal, for each unit of the fault's area. The two elements change places across the boundary, so that as built like atoms bond, as many of each. As it relaxed, its two sides moved 0.8 Å sideways from the ideal structure's. The strain lies along the normal, with the plane's lattice held, and the crystal free to shear. Every functional's energy is at r²SCAN's constant normal stress, and counts the work done against that, which is most of the strain's effect, so their agreement on it says little.", "method": "r²SCAN, with plane waves and PAW, in a periodic cell of 60 atoms with no vacuum, and two boundaries in its 59 Å. Its structure was searched for in the unstrained neutral crystal. The learned potential PET-MAD relaxed 4 shaken starts, and 4 in cells doubled in the plane. r²SCAN relaxed the ideal structure, the potential's lowest and a shake of the best, with the atoms and the cell's third vector free. No atom was added or removed. The best was then shaken and relaxed again with the normal strain, so a quite different form that this favours would be missed. The plane waves faded out smoothly about a cutoff of 450 eV, with Gaussian smearing of 0.01 eV, and energies are taken to zero width. It was relaxed on 7×5×1 k-points, and its energy is on 12×8×1. The DFT code's search for lower electronic states ran on each final structure, and included magnetic ones. HSE06, PBEsol and LDA repeated it as single points on r²SCAN's structures, at 300, 300 and 300 eV. The structures were scaled by 0.994 for PBEsol and 0.983 for LDA, which brings the pure host to that functional's own volume. HSE06 took the coarser mesh, and its energies add r²SCAN's change from that to the finer one. TASK gave band edges alone. There is no spin–orbit coupling, and no vibration or temperature. Neighbours are listed out to 2.99 Å, or to 1.22 times the nearest one's distance if that is more.", "known_errors": "Boundaries of this sort haven't been checked against measurements. Cells half as long again moved 14 faults' energies by 1.2 mJ/m² (0.5%) on average, and at most by 9 (2.5%). A search with about three times the starts changed none of 19 boundaries drawn at random. The effect of strain or of carriers hasn't been checked against measurements.", "doubts": ["Some of these results are doubtful; see the notes after them."], "fault_energy_mJ_per_m2": {"r2SCAN": 1991, "HSE06": 2037, "PBEsol": 1799, "LDA": 1858}, "agreement": "The methods agree on the sign. They span 238, or 12% of their mean size.", "band_edges": {"about": "These are one-electron levels of the repeated cell, with no exciton. Each shift is from the perfect crystal's edge, aligned by the atoms' potentials midway between faults, and a narrowing over the gap means that the bands overlap. r²SCAN looked for the edges at the crystal's valleys and along lines of the plane's zone, and the other functionals took its best k-points, which are in the cell's first two reciprocal vectors. A share is a level's within 4 Å of a fault's middle, where 27% of the atoms lie. A level that the fault binds weakly or repels depends on the faults' spacing. A shift away from the gap comes from the repetition, and a lone fault has none. Against 12 measured falls of an exciton's energy at stacking faults, HSE06's narrowing had a median error of 23% (0.03 eV). It was within 15% for six of seven faults in 4H-SiC and 78% too large for the (4,1) fault, and 31 to 52% too small in GaN, ZnO and GaAs. Other boundaries' levels weren't checked. Cells half as long again moved five narrowings by 0.02 eV (14%) on average, and more than doubled 3C-SiC's, which is polar.", "HSE06": {"perfect_gap_eV": 2.417, "narrowing_eV": 1.097, "last_filled_level": {"shift_eV": 0.782, "share_near_a_fault": 0.93, "k_in_the_plane": [0.5, 0.0]}, "first_empty_level": {"shift_eV": -0.315, "share_near_a_fault": 0.55, "k_in_the_plane": [0.0, 0.0]}}, "r2SCAN": {"perfect_gap_eV": 1.87, "narrowing_eV": 0.973, "last_filled_level": {"shift_eV": 0.623, "share_near_a_fault": 0.92, "k_in_the_plane": [0.5, 0.0]}, "first_empty_level": {"shift_eV": -0.35, "share_near_a_fault": 0.59, "k_in_the_plane": [0.0, 0.0]}}, "TASK": {"perfect_gap_eV": 2.922, "narrowing_eV": 1.572, "last_filled_level": {"shift_eV": 0.739, "share_near_a_fault": 0.75, "k_in_the_plane": [0.0, 0.0]}, "first_empty_level": {"shift_eV": -0.833, "share_near_a_fault": 0.8, "k_in_the_plane": [0.0, 0.0]}}, "agreement_on_the_narrowing": "The methods agree on the sign. They span 0.599, or 49% of their mean size."}, "at_the_fault_r2SCAN": {"energy_for_each_cell_of_the_plane_meV": 2822.0, "area_of_that_cell_ang2": 22.71, "on_the_coarser_mesh_mJ_per_m2": 1991, "expansion_along_the_normal_ang": 0.13, "nearest_inequivalent_atoms": [{"element": "Zn", "height_ang": -4.97, "neighbours_ang": "1 Se at 2.404, 1 Se at 2.414, 2 Se at 2.434", "bader_charge_e": 0.83}, {"element": "Se", "height_ang": -4.88, "neighbours_ang": "3 Zn at 2.434, 1 Zn at 2.448", "bader_charge_e": -0.83}, {"element": "Se", "height_ang": -3.05, "neighbours_ang": "1 Zn at 2.404, 2 Zn at 2.419, 1 Zn at 2.451", "bader_charge_e": -0.83}, {"element": "Zn", "height_ang": -2.94, "neighbours_ang": "2 Se at 2.419, 1 Se at 2.448, 1 Se at 2.485", "bader_charge_e": 0.83}, {"element": "Se", "height_ang": -1.09, "neighbours_ang": "1 Se at 2.398, 1 Zn at 2.485, 2 Zn at 2.552", "bader_charge_e": -0.45}, {"element": "Zn", "height_ang": -0.86, "neighbours_ang": "1 Zn at 2.303, 1 Se at 2.451, 2 Se at 2.552", "bader_charge_e": 0.45}]}, "perfect_crystal_r2SCAN": {"space_group": "F-43m (216)", "unstrained_cell_to_which_the_indices_refer": {"a_ang": 5.667, "b_ang": 5.667, "c_ang": 5.667, "alpha": 90.0, "beta": 90.0, "gamma": 90.0}, "bulk_modulus_at_fixed_shape_and_sites_GPa": 65, "unstrained_gap_eV": 1.88, "stress_xx_yy_zz_GPa_tension_positive": [-1.0, -1.7, -3.6], "atoms": [{"element": "Zn", "neighbours_ang": "2 Se at 2.424, 2 Se at 2.435", "bader_charge_e": 0.83}, {"element": "Se", "neighbours_ang": "2 Zn at 2.424, 2 Zn at 2.435", "bader_charge_e": -0.83}]}, "structure_r2SCAN": {"space_group": "Pmma (51)", "cell_ang": [[4.007, 0.0, 0.0], [0.0, 5.667, 0.0], [0.0, 0.0, 58.56]], "atoms_ang": ["Zn 2.003 3.238 0.838", "Se 0.000 4.623 0.847", "Zn 0.000 0.402 2.796", "Se 2.003 1.786 2.776", "Zn 2.003 3.239 4.710", "Se 0.000 4.624 4.746", "Zn 0.000 0.402 6.703", "Se 2.003 1.785 6.644", "Zn 2.003 3.248 8.565", "Se 0.000 4.626 8.662", "Zn 0.000 0.454 10.601", "Se 2.003 1.804 10.487", "Zn 2.003 2.897 12.681", "Se 0.000 4.461 12.450", "Se 0.000 -0.203 14.628", "Zn 2.003 1.362 14.397", "Se 2.003 2.455 16.591", "Zn 0.000 3.805 16.478", "Se 0.000 -0.368 18.416", "Zn 2.003 1.011 18.513", "Se 2.003 2.474 20.434", "Zn 0.000 3.856 20.375", "Se 0.000 -0.366 22.332", "Zn 2.003 1.019 22.368", "Se 2.003 2.472 24.302", "Zn 0.000 3.857 24.282", "Se 0.000 -0.365 26.232", "Zn 2.003 1.020 26.241", "Se 2.003 2.471 28.179", "Zn 0.000 3.856 28.179", "Se 0.000 -0.365 30.127", "Zn 2.003 1.020 30.118", "Se 2.003 2.472 32.056", "Zn 0.000 3.857 32.077", "Se 0.000 -0.366 34.026", "Zn 2.003 1.019 33.990", "Se 2.003 2.474 35.924", "Zn 0.000 3.856 35.983", "Se 0.000 -0.368 37.943", "Zn 2.003 1.011 37.845", "Se 2.003 2.455 39.767", "Zn 0.000 3.805 39.881", "Se 0.000 -0.203 41.730", "Zn 2.003 1.362 41.961", "Zn 2.003 2.897 43.677", "Se 0.000 4.461 43.909", "Zn 0.000 0.454 45.758", "Se 2.003 1.804 45.871", "Zn 2.003 3.248 47.793", "Se 0.000 4.626 47.696", "Zn 0.000 0.402 49.655", "Se 2.003 1.785 49.714", "Zn 2.003 3.239 51.648", "Se 0.000 4.624 51.612", "Zn 0.000 0.402 53.562", "Se 2.003 1.786 53.582", "Zn 2.003 3.238 55.521", "Se 0.000 4.623 55.512", "Zn 0.000 0.402 57.459", "Se 2.003 1.787 57.459"]}, "notes_on_the_results": {"doubts": ["This boundary is only metastable. "]}, "run_times": ["r²SCAN relaxation of the perfect crystal, in the DFT code (2 atoms): 9 s on 8 vCPUs (AMD EPYC).", "a search of a boundary's structures on the learned potential PET-MAD (60 atoms): 50 s on 16 vCPUs (AMD EPYC).", "r²SCAN relaxation of a fault, with single points of it and of the perfect crystal, in the DFT code (60 atoms): 1,029 s on 16 vCPUs (AMD EPYC).", "r²SCAN relaxation of a fault under its strain or carriers, with single points of it and of the perfect crystal, in the DFT code (60 atoms): 1,010 s on 16 vCPUs (Intel Xeon).", "HSE06 single points on r²SCAN's structures, in the DFT code (60 atoms): 1,253 s on 16 vCPUs (Intel Xeon).", "PBEsol search for the perfect crystal's volume, in the DFT code (2 atoms): 4 s on 8 vCPUs (AMD EPYC).", "PBEsol single points on r²SCAN's structures, in the DFT code (60 atoms): 352 s on 16 vCPUs (AMD EPYC).", "LDA search for the perfect crystal's volume, in the DFT code (2 atoms): 4 s on 8 vCPUs (AMD EPYC).", "LDA single points on r²SCAN's structures, in the DFT code (60 atoms): 251 s on 16 vCPUs (Intel Xeon).", "TASK single points on r²SCAN's structures, in the DFT code (60 atoms): 443 s on 16 vCPUs (AMD EPYC)."]}